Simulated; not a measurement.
{"formula": "Bi2O2Se", "space_group": "C2/c", "property": "point defect", "of": {"defect": "interstitial H"}, "method": {"name": "HSE06 supercell at one k-point, with the atoms held where r²SCAN+rVV10 left them after a search in PBEsol, and corrected for its size", "program": "VASP 6.6.1, with our DFT code for the band gap and the permittivities, and pydefect 0.10.1 for the correction", "known_error": "Hydrogen's levels were 0.09 eV from measured ones on average in eight semiconductors."}, "notes": ["Charges from +1 to −1 were calculated, in a supercell of 50 atoms whose images lie 9.7 Å apart. There, at one mean-value k-point, away from Γ, VASP relaxed eleven defect structures with PBEsol, and then, with r²SCAN+rVV10, the best at each charge that the defect held. A relaxation stops, often at its first step in the second functional, once it is predicted to gain under 4 meV more in the first or 8 meV in the second, and that gain is counted. One that runs out of steps may have up to 50 meV left. The size correction (after Kumagai and Oba) uses a static permittivity of 26 to 99 by axis.", "Only its likeliest places were calculated, so a lower one may have been missed. Only the nearest neighbours are listed, so longer bonds may be left out.", "A shallow level's depth isn't the hybrid's own, since the model takes its mass and permittivity from the study in r²SCAN.", "The remaining notes are on the crystal's structure and ground state.", "Without spin–orbit coupling, the gap in r²SCAN+rVV10 of a compound of Pb, Bi or Po can be far wider than the real one, as it is in PbTe and Bi₂Te₃.", "With spin–orbit coupling a gap in r²SCAN+rVV10 is usually too narrow, so it needn't be nearer the real one than the gap without."], "caution": "Some of these results are doubtful; see the notes after them.", "values": {"host_band_gap_eV": 1.61, "stable_charges": [1, 0], "transition_levels": [{"charges": "+1/0", "above_valence_band_eV": 1.61, "below_conduction_band_eV": 0.0, "kind": "shallow donor"}]}, "structure": {"cell": {"a": 9.985, "b": 6.789, "c": 6.963, "beta": 123.51}, "sites": [["Bi", "8f", 0.1355, 0.1845, 0.1679], ["O", "8f", 0.1146, 0.0965, 0.4808], ["Se", "4e", 0, 0.576, 0.25]], "relaxed_in": "r²SCAN+rVV10", "starting_structure": "a calculated one from the Alexandria database"}, "ground_state": {"method": "r²SCAN+rVV10", "program": "our DFT code", "energy_above_hull_meV_per_atom": 127, "magnetic_order": "none"}, "repeats": [{"of": "the study of a defect in HSE06", "report": ["Our DFT code repeated one HSE06 run for each charge that counts, on the structure that was picked from VASP's runs, with its own PAW files. Counting from the valence-band top, it has (+1/0) shallow, under 0.01 eV from the conduction-band bottom by a hydrogen-like model (shallow, under 0.01 eV from the conduction-band bottom by a hydrogen-like model). VASP's values are in brackets. Any hydrogen-like estimate comes from our DFT code's own mass. The gap, the step from the supercell's k-point to the true valence-band top and the permittivity weren't repeated. Our DFT code's orbitals weren't examined, so VASP's runs decide which states count. A shallow level is a hydrogen-like estimate, and the search for a deeper state wasn't repeated.", "VASP finds no acceptor level, and the states that our DFT code repeated give none.", "The repeat doesn't remove any doubt that the notes give."], "run_times": {"this_calculation": ["Our DFT code, HSE06 single point, 3 runs (1 k-point): from 82 s (50 atoms) to 1.9 min (51 atoms, charged cell) on 16 vCPUs (Intel Xeon), summing to 4.6 min.", "pydefect, finite-size charge corrections, 2 runs: 3 s each on 4 vCPUs (Intel Xeon).", "Our DFT code, r²SCAN+rVV10 single point with band energies (10 atoms, 100 k-points, bands at 26 k-points): 17 s on 4 vCPUs (Intel Xeon).", "Together these used 76 vCPU-minutes."]}}], "notes_on_the_results": {"notes": ["VASP then ran HSE06 on three of the defect's structures and on the perfect cell, with the atoms held. Those are the states that were stable in r²SCAN or might become so, and the hybrid hasn't tested any other charge. The valence-band top is the perfect cell's highest level, moved by r²SCAN's step from its k-point to the true top, and the gap of 1.6 eV is HSE06's by our DFT code. These values leave out spin–orbit coupling, which narrows the ground state's gap by 0.18 eV.", "As the Fermi level rises through the gap, the defect's charge goes from +1 to 0. (+1/0) is shallow: no deeper state of its electron was found, and a hydrogen-like model with a calculated band mass of 0.31 free-electron masses binds it by under 0.01 eV. No negative state was found to be stable in the gap (though the crossing (+1/−1) lies only 0.28 eV inside the conduction band).", "Counting from the valence-band top, the study from r²SCAN+rVV10's energies, in the same gap, has (+1/0) shallow, under 0.01 eV from the conduction-band bottom by a hydrogen-like model.", "At a charge of +1, it has 1 O at 0.99 Å.", "In HSE06 some of the charge is in a band at a charge of 0, so that state is left out.", "These further numbers aren't settled. A state at a charge of 0 isn't counted, since some of the charge is in a band. If it is counted, then by HSE06's own states, at +1, 0 and −1, (+1/0) lies 0.19 eV inside the conduction band. The energy of so spread an electron depends on the cell. At its one k-point, the perfect crystal's lowest empty level lies 0.30 eV above the conduction-band bottom, and the electron gains up to 0.13 eV by exchange with itself.", "The remaining notes are on the crystal's structure and ground state.", "The crystal lies 127 meV per atom above another structure of this formula, one from the Materials Project in space group I4/mmm."]}, "run_times": {"this_property": ["Our DFT code, r²SCAN single point, 2 runs (10 atoms): 6 s (48 k-points) and 16 s (6×6×6 k-mesh) on 4 vCPUs (AMD EPYC).", "Our DFT code, r²SCAN single point with band energies, 3 runs (10 atoms, 48 k-points): from 7 s (bands at 48 k-points) to 12 s (bands at 98 k-points) on 4 vCPUs (AMD EPYC), summing to 26 s.", "Our DFT code, HSE06 single point with band energies (10 atoms, 80 k-points, bands at 8 k-points): 2.4 min on 16 vCPUs (AMD EPYC).", "Our DFT code, r²SCAN single point with band energies (10 atoms, 100 k-points, bands at 4 k-points): 19 s on 4 vCPUs (AMD EPYC).", "Our DFT code, r²SCAN DFPT Γ-point phonons, permittivity and Born charges with their ground state (10 atoms, 80 k-points, further k-points of its own for the field's response): 72 s on 16 vCPUs (AMD EPYC).", "pydefect, finite-size charge corrections, 13 runs: 2 s each on 4 vCPUs, summing to 26 s.", "Its runs, timed or not, include those on the perfect crystal, and the semilocal search for the defect's structures."]}}